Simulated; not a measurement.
{"formula": "AgCd2GaS4", "space_group": "Pmn2_1", "property": "effective masses", "method": {"name": "r²SCAN without spin–orbit coupling or phonons, as the bare bands' conductivity masses, averaged over each edge's carriers at 300 K", "program": "The DFT code and BoltzTraP2 26.3.1", "known_error": "In our tests against HSE06 with spin–orbit coupling, r²SCAN's mean masses were 8% off for the electrons of 12 semiconductors and 13% off for the holes of nine, which were mostly too light."}, "notes": ["A carrier's mass is the harmonic mean over directions.", "The distance to the next band is the least at one k-point, among the states within 0.1 eV of the edge.", "The remaining notes are on the crystal's structure and ground state.", "r²SCAN puts Cu's and Ag's filled d levels too high, so such a compound's gap is typically 0.6 to 1.1 eV too narrow, and can close."], "values": {"electron_mass_mₑ": 0.18, "electron_masses_by_direction_mₑ": {"along c": 0.17, "along b": 0.18, "along a": 0.19}, "electron_density_of_states_mass_mₑ": 0.17, "effective_density_of_conduction_states_at_300_K_per_cm3": 1.8e+18, "conduction_bottom_at": "Γ", "distance_to_the_next_conduction_band_eV": 1.37, "hole_mass_mₑ": 1.2, "hole_masses_by_direction_mₑ": {"along b": 0.6, "along c": 2.1, "along a": 2.2}, "hole_density_of_states_mass_mₑ": 1.6, "effective_density_of_valence_states_at_300_K_per_cm3": 5e+19, "valence_top_at": "Γ", "distance_to_the_next_valence_band_eV": 0.02}, "structure": {"cell": {"a": 8.179, "b": 6.925, "c": 6.632}, "sites": [["Ag", "2a", 0, 0.1595, 0], ["Cd", "4b", 0.2471, 0.324, 0.496], ["Ga", "2a", 0, 0.8227, 0.4998], ["S", "2a", 0, 0.1338, 0.6144], ["S", "2a", 0, 0.8198, 0.1556], ["S", "4b", 0.2325, 0.675, 0.6125]], "relaxed_in": "r²SCAN", "starting_structure": "a measured one from the Crystallography Open Database"}, "ground_state": {"method": "r²SCAN", "program": "dft", "energy_above_hull_meV_per_atom": 0, "magnetic_order": "none"}, "run_times": {"this_property": ["r²SCAN single point with band energies, 6 runs (16 atoms, 36 k-points): from 10 s (bands at 36 k-points) to 2.1 min (bands at 320 k-points) on 16 vCPUs, summing to 6.1 min.", "BoltzTraP2, band interpolation and Boltzmann transport (16 atoms, 6 bands, 444 irreducible k-points): 12 s on 4 vCPUs (AMD EPYC).", "Together these used 98 vCPU-minutes."]}}